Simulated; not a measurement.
{"formula": "CaLaAgTe2Se", "space_group": "Cmcm", "property": "refractive index and optical absorption", "method": {"name": "r²SCAN+rVV10 by independent particles, moved to HSE06's gap, without excitons, local fields, phonons or spin–orbit coupling", "program": "dft", "known_error": "In our tests on 54 crystals with direct gaps over 1.2 eV, it missed the refractive index measured below the gap by 3% on average, while Abbe numbers were about a quarter too high, and absorption near the edge was often only half the measured."}, "notes": ["If p, d or f levels of Te form a band edge, spin–orbit coupling mixes them, which can brighten a weak or forbidden transition, though not one that parity forbids, and can shrink the spread between polarisations. r²SCAN+rVV10 misplaces the f levels of La, so the transitions from or to them are unreliable.", "The onsets share the error of HSE06's gap. In our tests on 80 compounds of Cu or Ag, HSE06 missed the measured gap by 0.35 eV on average, and was usually too narrow.", "The remaining notes are on the crystal's structure and ground state.", "r²SCAN+rVV10 puts Cu's and Ag's filled d levels too high, so such a compound's gap is typically 0.6 to 1.1 eV too narrow, and can close.", "With spin–orbit coupling a gap in r²SCAN+rVV10 is usually too narrow, so it needn't be nearer the real one than the gap without."], "caution": "Some of these results are doubtful; see the notes after them.", "structure": {"cell": {"a": 4.375, "b": 14.317, "c": 11.137}, "sites": [["Ag", "4c", 0, 0.4805, 0.25], ["Ca", "4c", 0, 0.7383, 0.25], ["La", "4a", 0, 0, 0], ["Te", "8f", 0, 0.3463, 0.0699], ["Se", "4c", 0, 0.0917, 0.25]], "relaxed_in": "r²SCAN+rVV10", "starting_structure": "a calculated one from the Open Quantum Materials Database"}, "values": {"refractive_index_at_long_wavelengths": 2.88, "electronic_permittivity": 8.28, "refractive_index_at_589_nm": 3.41, "refractive_index_at_589_nm_by_polarisation": {"along a": 3.43, "along b": 3.57, "along c": 3.23}, "birefringence_at_long_wavelengths": 0.136, "birefringence_at_589_nm": 0.348, "abbe_number": null, "onset_of_direct_absorption_at_1_per_μm_eV": 1.98, "onset_above_band_gap_eV": 0.53, "onset_of_direct_absorption_at_10_per_μm_eV": 2.64, "direct_absorption_at_589_nm_per_μm": 2.4, "efficiency_of_an_ideal_solar_cell_0.5_μm_thick_by_direct_absorption_percent": 16.6}, "ground_state": {"method": "r²SCAN+rVV10", "program": "dft", "energy_above_hull_meV_per_atom": 99, "magnetic_order": "none"}, "notes_on_the_results": {"notes": ["Every transition is moved up by 0.27 eV, which makes the least direct gap 1.70 eV, as in HSE06. The band gap in HSE06 is 1.46 eV, and without phonons nothing is absorbed between the two.", "The transition across r²SCAN+rVV10's least direct gap, at Γ, is weak: its Kane energy 2|p|²/m is 0.08 eV, as a mean over polarisations (0.00 along a, 0.00 along b and 0.25 along c). The first transition at that point whose mean Kane energy is 1 eV or more lies 0.25 eV higher.", "Some polarisation reaches 1 per μm at 1.95 eV, and at 2.12 eV all of them do, a spread of 0.17 eV. By axis, it is first reached at 2.06 eV along a, 1.95 eV along b and 2.12 eV along c.", "Up to 9 eV, the mean ε₂, smoothed by 0.1 eV, has peaks of 12 at 3.6 eV and 12 at 4.3 eV.", "Light of 589 nm lies above the direct gap, so the index there is the real part of a complex one, which we haven't tested and which can change fast with the wavelength. The mean index rises by 0.3621 from 656 to 486 nm, for an Abbe number of 6.7, which doesn't count, since the crystal absorbs at or near those wavelengths.", "Sunlight (AM1.5G) offers 30.6 mA/cm² above the band gap of 1.46 eV, of which a film 500 nm thick on a mirror, with no reflection at its front, absorbs 15.8 by direct transitions. With only the radiative loss of a perfect absorber with that gap, a film's efficiency would be 16.6%.", "Spin–orbit coupling, which is left out, narrows the least direct gap by 0.14 eV, and may move the onsets by as much."]}, "run_times": {"this_property": ["HSE06 single point with band energies (12 atoms, 48 k-points, bands at 1 k-point): 40 s on 16 vCPUs (AMD EPYC).", "r²SCAN+rVV10 single point with independent-particle optics (12 atoms, 81 k-points, 184 bands, k·p interpolation between the k-points): 1.9 min on 4 vCPUs (AMD EPYC).", "r²SCAN+rVV10 single point with independent-particle optics (12 atoms, 81 k-points, 1 k-point for the optics, 54 empty bands): 50 s on 4 vCPUs (AMD EPYC).", "Together these used 22 vCPU-minutes."]}}